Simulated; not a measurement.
{"formula": "V3O4F2", "space_group": "P1", "property": "magnetic ground state among collinear orders", "method": {"name": "r²SCAN+U (U = 1 eV on V)", "program": "dft", "known_error": "On oxides and halides with a U in our tests, it told rightly whether a magnet has a net moment or is an antiferromagnet in 158 of 184, missed measured ordered moments by 0.3 μB on average, and gave an order to 10 of 11 that really have none. Its competing phases and elements may have used any of our builds. Put on one zero, their energies agreed within 0.13 meV per atom in nine of ten, but about one magnetic run in fifty ended in another state."}, "notes": ["The moments are spins alone, and a site's is that within a sphere whose radius is about 0.4 of its atom's shortest bond.", "A label such as V1 counts that element's sites, in the structure's order.", "In our tests on oxides, the gap in r²SCAN with a U missed measured ones by 0.5 eV on average, and was about as often too wide as too narrow."], "caution": "Some of these results are doubtful; see the notes after them.", "structure": {"cell": {"a": 4.604, "b": 5.517, "c": 7.555, "alpha": 85.79, "beta": 87.46, "gamma": 86.85}, "sites": [["V", "1a", 0, 0, 0], ["V", "1a", -0.0061, 0.3296, 0.6551], ["V", "1a", 0.5016, 0.8298, 0.6604], ["V", "1a", 0.5216, 0.1838, 0.3368], ["V", "1a", 0.5397, 0.5304, 0.0068], ["V", "1a", 0.9812, 0.652, 0.3252], ["O", "1a", 0.2998, 0.4853, 0.225], ["O", "1a", 0.3073, 0.8008, 0.8942], ["O", "1a", 0.3117, 0.1307, 0.5657], ["O", "1a", 0.7012, 0.5325, 0.7678], ["O", "1a", 0.6936, 0.2117, 0.0937], ["O", "1a", 0.7181, 0.8629, 0.4283], ["O", "1a", 0.803, 0.7093, 0.0989], ["O", "1a", 0.8101, 0.373, 0.4294], ["F", "1a", 0.1959, 0.3002, 0.8946], ["F", "1a", 0.2009, 0.6297, 0.557], ["F", "1a", 0.2019, 0.9722, 0.2338], ["F", "1a", 0.8071, 0.0285, 0.7631]], "relaxed_in": "r²SCAN+U (U = 1 eV on V)", "starting_structure": "a calculated one from the Materials Project"}, "values": {"magnetic_order": "ferromagnetic", "kind_of_order_is_decided_in_this_method": true, "net_moment_μB_per_formula_unit": 5.0, "magnetisation_T": 0.61, "site_moments_μB": {"V1": 1.54, "V2": 1.51, "V3": 1.45, "V4": 1.44, "V5": 1.0, "V6": 1.05, "O1": -0.08, "O2": -0.06, "O3": -0.06, "O4": -0.08, "O5": -0.07, "O6": -0.11, "O7": -0.07, "O8": -0.06}, "list_of_orders": [{"order": "parallel spins", "energy_meV_per_magnetic_atom": 0}, {"order": "spins opposed in none of the V2–V6 pairs at 2.96 Å, none of the V3–V5 pairs at 3.00 Å, all of the V1–V6 pairs at 3.01 Å, none of the V5–V6 pairs at 3.34 Å, all of the V1–V5 pairs at 3.43 Å, none of the V2–V5 pairs at 3.51 Å and none of the V5–V6 pairs at 3.51 Å", "energy_meV_per_magnetic_atom": 13.3}, {"order": "spins opposed in none of the V2–V6 pairs at 2.96 Å, all of the V3–V5 pairs at 3.00 Å, none of the V1–V6 pairs at 3.01 Å, none of the V5–V6 pairs at 3.34 Å, none of the V1–V5 pairs at 3.43 Å, all of the V2–V5 pairs at 3.51 Å and none of the V5–V6 pairs at 3.51 Å", "energy_meV_per_magnetic_atom": 15.0}, {"order": "spins opposed in all of the V2–V6 pairs at 2.96 Å, none of the V3–V5 pairs at 3.00 Å, none of the V1–V6 pairs at 3.01 Å, none of the V5–V6 pairs at 3.34 Å, none of the V1–V5 pairs at 3.43 Å, all of the V2–V5 pairs at 3.51 Å and none of the V5–V6 pairs at 3.51 Å", "energy_meV_per_magnetic_atom": 20}]}, "ground_state": {"method": "r²SCAN+U", "program": "dft", "energy_above_hull_meV_per_atom": 27}, "notes_on_the_results": {"notes": ["By their coarse meshes of k-points, the list's energies can be several meV off.", "Another structure of this formula, one from the Materials Project in space group Pmn2_1, lies 26 meV per atom below the crystal.", "This is the lowest state found from 46 collinear starts. The list's distances and energies, per V, are from rougher runs with fewer k-points, on the structure relaxed from parallel spins. With the two compared states relaxed and with the full k-points, the best other state lies 11.5 meV per V higher. The list leaves out further states, from +15.9 up.", "The electrons with a U may settle in several states, and this is the lowest that a search found in this cell."]}}